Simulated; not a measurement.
{"material": "amorphous C₉₄Si₆ at 2.168 g/cm³", "family": "covalent amorphous films", "design": {"base": "C", "second": "Si", "second_percent": 6, "third": null, "third_percent": 0, "fourth": null, "fourth_percent": 0, "packing": 66}, "nominal_atomic_percent": {"C": 94.0, "Si": 6.0}, "method": "One cell of this glass, which learned potentials quenched from the melt and DFT then relaxed. One cell's values scatter about the glass's. Springs hindered gas molecules from forming while it was hot, and where there is Si they also hinder any O from bonding to C or H. The density is an input. So fast a quench leaves far more dangling bonds than a real film has, and the composition may really crystallise or unmix. VASP then calculated the cells in r²SCAN+rVV10 at one k-point, without spin. A cell counts as relaxed if no force is over 0.15 eV/Å. A learned potential proposes how the ions follow a strain or a field, and directions in which it slides are pinned. That can leave one cell's modulus a fifth too high. The moduli are Voigt's averages, an upper bound. Neighbours are counted within 0.4 Å of the sum of their covalent radii but not across four-membered rings, and their means are over the atoms other than hydrogen. The mean bond length averages each kind of bond's median, and leaves out bonds to hydrogen. The formation energy is from the elements' crystals and molecules, whose runs had their own cutoff and k-meshes, with no correction. The electrons' responses are plain r²SCAN's. The spectrum is of independent electrons on a finer mesh, with the empty bands raised by HSE06's shift. The index is at 633 nm, from ε∞ in a finite field, with that spectrum's dispersion. A defect's absorption can pull a cell's index below √ε∞.", "check_against_measurements": {"summary": "Against measurements on deposited films, at their measured densities, this method's mean error, and its root-mean-square error in a change, were: Young's modulus 15% high and 31% (9 cases, and 4 with no value); index 31% high and 76% (10 cases, and 7 with no value); dielectric constant κ 4% low and 23% (13 cases, and 1 with no value). Over amorphous materials of all sorts, they were 1% high and 2% for 50 bond lengths, and 1% high and 13% for 53 coordination numbers. The index did no better than predicting no change. No formation energy or thermal conductivity was compared.", "properties": {"Young's modulus": {"bar": "missed, with an error in a change of 31%, against a bar of 22% and 143% for predicting no change", "least_change_taken_as_resolved": "37%"}, "dielectric constant κ": {"bar": "missed, with an error in a change of 23%, against a bar of 15% and 40% for predicting no change", "least_change_taken_as_resolved": "27%"}, "mean bond length": {"bar": "missed, with an error in a change of 2.7% among films, against a bar of 2% and 22% for predicting no change", "least_change_taken_as_resolved": "4%"}, "mean coordination number": {"bar": "missed, with an error in a change of 13% (15% among films), against a bar of 10% and 69% for predicting no change", "least_change_taken_as_resolved": "17%"}}, "failed": {"refractive index": "an error in a change of 76%, against a bar of 3.5% and 18% for predicting no change"}}, "atoms_in_the_cell": {"C": 94, "Si": 6}, "density_g_per_cm3": 2.168, "youngs_modulus_gpa": 228.318, "mean_coordination": 3.1, "mean_bond_length_angstrom": 1.513, "formation_energy_ev_per_atom": 0.598, "pressure_gpa": -1.413, "bulk_modulus_gpa": 160.657, "shear_modulus_gpa": 90.377, "hse06_gap_between_levels_at_gamma_ev": 0.183, "failures": ["It gave no response to a field. The electrons didn't reach self-consistency."], "structure_from_the_learned_potential": {"cubic_cell_side_angstrom": 9.979, "positions_angstrom": {"C": [[1.449, 5.304, 2.293], [1.223, 1.521, 0.214], [4.629, 6.307, 9.669], [5.849, 9.682, 2.853], [3.011, 3.881, 5.443], [9.711, 7.135, 6.544], [2.223, 7.542, 1.161], [0.041, 2.1, 0.804], [8.317, 3.714, 3.109], [3.858, 9.859, 7.466], [8.402, 4.775, 6.557], [6.221, 6.274, 3.99], [7.226, 4.537, 0.701], [0.739, 3.616, 4.525], [3.546, 6.951, 5.195], [7.241, 9.499, 8.122], [6.505, 5.311, 4.912], [1.713, 2.025, 8.94], [1.806, 0.304, 0.696], [1.518, 6.235, 1.129], [9.347, 2.081, 7.934], [3.029, 1.665, 8.537], [8.636, 2.933, 8.78], [2.859, 6.691, 3.881], [9.762, 6.31, 7.731], [4.377, 9.349, 4.769], [3.836, 2.249, 7.364], [6.608, 3.961, 9.545], [9.718, 4.024, 3.494], [4.178, 0.935, 6.624], [9.063, 0.66, 6.039], [5.549, 4.184, 5.158], [0.093, 6.886, 8.992], [7.011, 5.91, 1.125], [7.902, 2.152, 1.698], [9.434, 8.187, 9.179], [8.654, 9.868, 1.002], [0.604, 5.958, 0.063], [9.763, 3.702, 1.094], [0.726, 7.919, 4.446], [5.467, 1.592, 4.477], [6.967, 1.953, 2.744], [3.049, 2.366, 2.663], [9.101, 9.257, 5.711], [2.921, 8.186, 0.092], [2.073, 1.727, 3.018], [8.394, 8.519, 8.03], [8.236, 3.624, 1.563], [1.546, 9.714, 2.007], [1.977, 4.353, 4.543], [3.801, 7.417, 9.247], [4.598, 4.183, 1.841], [4.282, 4.578, 5.449], [0.838, 2.281, 7.828], [0.378, 0.415, 4.162], [0.328, 6.814, 5.297], [9.291, 4.239, 8.831], [9.238, 5.006, 7.64], [9.874, 1.355, 5.158], [2.165, 5.404, 3.563], [6.394, 2.027, 8.191], [5.408, 4.117, 8.676], [1.238, 0.643, 3.106], [3.792, 8.326, 5.617], [4.936, 8.878, 3.545], [3.327, 0.322, 8.753], [6.987, 8.183, 8.427], [9.331, 9.031, 0.232], [4.057, 5.916, 6.012], [3.887, 3.264, 2.216], [8.557, 1.208, 7.239], [1.814, 7.767, 3.557], [4.652, 0.71, 5.29], [1.416, 2.574, 6.603], [0.457, 4.306, 2.258], [3.764, 8.534, 6.991], [9.943, 9.096, 4.584], [8.914, 1.319, 1.193], [4.761, 5.384, 8.522], [6.054, 1.016, 3.29], [7.203, 0.85, 7.761], [2.784, 2.97, 6.46], [9.962, 4.652, 9.932], [7.269, 2.848, 8.968], [3.834, 7.429, 7.859], [2.712, 9.569, 9.819], [9.013, 8.304, 6.719], [6.067, 2.936, 4.633], [7.863, 5.156, 5.455], [1.85, 8.382, 2.269], [4.245, 6.142, 7.385], [0.565, 2.609, 5.432], [5.203, 2.822, 7.982], [7.12, 3.022, 3.643]], "Si": [[9.226, 5.782, 4.233], [6.436, 7.367, 0.003], [5.068, 5.808, 1.394], [4.669, 7.053, 3.245], [7.606, 6.77, 2.768], [7.104, 8.884, 1.723]]}}, "structure_relaxed_by_dft": {"cubic_cell_side_angstrom": 9.979, "positions_angstrom": {"C": [[1.466, 5.296, 2.297], [1.235, 1.559, 0.239], [4.624, 6.324, 9.676], [5.897, 9.689, 2.888], [3.016, 3.882, 5.458], [9.672, 7.079, 6.505], [2.179, 7.552, 1.174], [0.023, 2.118, 0.764], [8.317, 3.867, 3.164], [3.832, 9.867, 7.478], [8.365, 4.772, 6.595], [6.235, 6.301, 3.984], [7.249, 4.537, 0.695], [0.779, 3.579, 4.513], [3.507, 6.963, 5.217], [7.217, 9.476, 8.006], [6.489, 5.358, 4.95], [1.724, 2.059, 8.968], [1.823, 0.337, 0.724], [1.508, 6.228, 1.14], [9.36, 2.075, 7.925], [3.039, 1.686, 8.56], [8.657, 2.92, 8.784], [2.866, 6.708, 3.878], [9.723, 6.304, 7.735], [4.394, 9.356, 4.79], [3.838, 2.26, 7.371], [6.619, 3.955, 9.544], [9.806, 3.851, 3.446], [4.179, 0.945, 6.638], [9.046, 0.625, 6.037], [5.541, 4.223, 5.182], [0.082, 6.896, 8.979], [6.994, 5.905, 1.114], [7.934, 2.171, 1.742], [9.45, 8.25, 9.121], [8.619, 9.874, 0.994], [0.589, 5.968, 0.058], [9.774, 3.705, 1.08], [0.649, 7.879, 4.389], [5.495, 1.606, 4.508], [7.042, 1.954, 2.816], [3.157, 2.326, 2.719], [9.059, 9.23, 5.666], [2.865, 8.187, 0.096], [2.17, 1.706, 3.101], [8.401, 8.528, 7.979], [8.258, 3.66, 1.586], [1.571, 9.746, 2.023], [1.995, 4.352, 4.546], [3.737, 7.4, 9.261], [4.657, 4.183, 1.874], [4.271, 4.591, 5.477], [0.839, 2.24, 7.836], [0.361, 0.417, 4.149], [0.194, 6.746, 5.196], [9.319, 4.219, 8.828], [9.222, 4.981, 7.642], [9.866, 1.339, 5.172], [2.172, 5.411, 3.581], [6.397, 2.049, 8.158], [5.412, 4.129, 8.67], [1.278, 0.663, 3.142], [3.786, 8.341, 5.629], [4.954, 8.901, 3.559], [3.307, 0.335, 8.759], [6.968, 8.188, 8.393], [9.283, 9.074, 0.167], [4.017, 5.937, 6.018], [3.976, 3.246, 2.268], [8.548, 1.19, 7.234], [1.788, 7.761, 3.56], [4.685, 0.723, 5.32], [1.438, 2.524, 6.6], [0.511, 4.241, 2.257], [3.733, 8.542, 7.006], [9.9, 9.082, 4.531], [8.9, 1.338, 1.187], [4.776, 5.405, 8.512], [6.124, 1.018, 3.347], [7.176, 0.863, 7.721], [2.792, 2.958, 6.466], [0.005, 4.65, 9.919], [7.284, 2.86, 8.93], [3.794, 7.429, 7.872], [2.684, 9.581, 9.829], [9.005, 8.272, 6.665], [6.078, 2.979, 4.647], [7.832, 5.154, 5.473], [1.836, 8.404, 2.278], [4.237, 6.156, 7.397], [0.594, 2.574, 5.439], [5.193, 2.845, 7.973], [7.14, 3.059, 3.687]], "Si": [[9.073, 5.664, 4.143], [6.411, 7.384, 9.938], [5.088, 5.817, 1.394], [4.683, 7.071, 3.243], [7.618, 6.773, 2.713], [7.115, 8.879, 1.718]]}}, "run_times": ["melt and quenches on learned NEPs in LAMMPS, and an anneal on PET-MAD-S 1.6, 6 runs (100 atoms): 5,684 to 6,280 s each on 4 vCPUs (AMD EPYC).", "r²SCAN+rVV10 relaxation in VASP, 4 runs (100 atoms): 338 to 998 s each on 16 vCPUs (AMD EPYC, Intel Xeon).", "a step, with no result, 3 runs: 48 to 4,454 s each on 16 vCPUs (AMD EPYC, Intel Xeon).", "r²SCAN+rVV10 elastic constants in VASP, 4 runs (100 atoms): 522 to 857 s each on 16 vCPUs (AMD EPYC, Intel Xeon).", "HSE06 levels in VASP, 3 runs (100 atoms): 94 to 137 s each on 16 vCPUs (AMD EPYC).", "r²SCAN optical spectrum in VASP, 3 runs (100 atoms): 317 to 353 s each on 16 vCPUs (AMD EPYC)."]}